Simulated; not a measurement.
{"formula": "BaCuP2O7", "space_group": "P-1", "property": "effective masses", "method": {"name": "r²SCAN without spin–orbit coupling or phonons, as the bare bands' conductivity masses, averaged over each edge's carriers at 300 K", "program": "The DFT code and BoltzTraP2 26.3.1"}, "notes": ["A carrier's mass is the harmonic mean over directions.", "The distance to the next band is the least at one k-point, among the states within 0.1 eV of the edge.", "The moments are held in their order, which a real crystal may have lost at 300 K. Another order, even of nearly the same energy, can halve or double a heavy mass.", "Values are capped at 50 mₑ. A heavier mass is only rough, and the interpolation's noise can make it far too light.", "The remaining notes are on the crystal's structure and ground state.", "r²SCAN can choose the wrong magnetic order, or give one to a crystal that really has none."], "caution": "Some of these results are doubtful; see the notes after them.", "structure": {"cell": {"a": 5.225, "b": 7.424, "c": 7.598, "alpha": 76.93, "beta": 91.38, "gamma": 84.25}, "sites": [["Ba", "2i", 0.3056, 0.2764, 0.0732], ["Cu", "2i", 0.3197, 0.1442, 0.5982], ["P", "2i", 0.2115, 0.6885, 0.5981], ["P", "2i", 0.1894, 0.7661, 0.217], ["O", "2i", -0.0719, 0.8811, 0.2111], ["O", "2i", -0.0632, 0.781, 0.6012], ["O", "2i", 0.2818, 0.5234, 0.75], ["O", "2i", 0.2261, 0.6205, 0.4103], ["O", "2i", 0.2015, 0.6563, 0.0726], ["O", "2i", 0.4128, 0.888, 0.2051], ["O", "2i", 0.4091, 0.8325, 0.5837]], "relaxed_in": "r²SCAN", "starting_structure": "a calculated one from the Open Quantum Materials Database"}, "values": {"electron_mass_mₑ": 24, "electron_masses_by_direction_mₑ": {"along a": 9.0, "at 4° from c": "over 50", "at 4° from the normal to the ac plane": "over 50"}, "electron_density_of_states_mass_mₑ": 15, "effective_density_of_conduction_states_at_300_K_per_cm3": 1.4e+21, "distance_to_the_next_conduction_band_of_its_spin_eV": 0.0, "hole_mass_mₑ": "over 50", "hole_masses_by_direction_mₑ": {"at 10° from the normal to the bc plane": "over 50", "at 8° from b": "over 50", "at 3° from the normal to the ab plane": "over 50"}, "hole_density_of_states_mass_mₑ": 23, "effective_density_of_valence_states_at_300_K_per_cm3": 2.7e+21, "distance_to_the_next_valence_band_of_its_spin_eV": 0.02}, "ground_state": {"method": "r²SCAN", "program": "dft", "energy_above_hull_meV_per_atom": 0, "magnetic_order": "antiferromagnetic"}, "notes_on_the_results": {"notes": ["Electrons: 8.96 mₑ along a, 81 at 4° from c and 650 at 4° from the normal to the ac plane, with a harmonic mean of 23.9. Their density-of-states mass, with all bands and valleys, is 14.9 mₑ. At the edge's own wavevector, the next band of its spin lies 0.04 eV higher. Among the states within 0.1 eV of the edge, that vertical distance falls to zero.", "Holes: 66 mₑ at 10° from the normal to the bc plane, 180 at 8° from b and 680 at 3° from the normal to the ab plane, with a harmonic mean of 140. Their density-of-states mass, with all bands and valleys, is 22.5 mₑ. At the edge's own wavevector, the next band of its spin lies 0.05 eV lower. Among the states within 0.1 eV of the edge, that vertical distance falls to about 0.02 eV.", "The gap of these bands, 1.83 eV, is well under HSE06's, 4.32, but HSE06 can overstate the gaps of such compounds, so either may be the nearer.", "The magnetic cell is twice as large as the crystal's primitive cell. That folds the bands, so the next band can be the same one, brought from another wavevector.", "The remaining notes are on the crystal's structure and ground state.", "The crystal's relaxation moved far from the starting structure.", "Without a U, the gap in r²SCAN of a compound with moments on an open d shell can be several times too narrow."], "on_the_method": {"known_error": "We have no test on magnets or on bands as narrow as its electrons' and holes', whose masses depend strongly on the functional, and whose real carriers often hop as small polarons."}}, "run_times": {"this_property": ["r²SCAN single point with band energies, 7 runs (44 atoms, 72 k-points, spin-polarised): from 42 s (bands at 1 k-point) to 3.0 min (bands at 160 k-points) on 16 vCPUs (AMD EPYC), summing to 16 min.", "BoltzTraP2, band interpolation and Boltzmann transport (44 atoms, 16 bands, 142 irreducible k-points): 5 s on 4 vCPUs (AMD EPYC).", "Together these used 4.3 vCPU-hours."]}}